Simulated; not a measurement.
{"formula": "Rb2MgF4", "space_group": "I4/mmm", "property": "phonon spectrum", "method": {"name": "harmonic phonons by finite displacements in r²SCAN", "program": "The DFT code for the forces and phonopy 4.13 for the interpolation, with our own scripts for the force constants and sums", "known_error": "In our tests of r²SCAN on insulators without moments, the highest optical frequency at Γ, without any longitudinal shift, was typically 1.3% from the measured one (91 crystals) and the entropy at 298 K 1.2% (62), with nine in ten within about 6 and 4%, but one soft polar mode was 30% too low."}, "notes": ["The force constants are from frozen waves at 14 distinct wavevectors, on a superlattice that is at least 22 Å across.", "The LO–TO splitting is from Born charges and ε∞ found by perturbation theory with r²SCAN.", "The optical frequencies at Γ are without the shift of the longitudinal modes.", "The sums over the modes are given whether or not the crystal survives to each temperature, and leave out anharmonicity and thermal expansion.", "An instability between the calculated wavevectors could be missed, as could a weak one to a uniform strain.", "The Debye temperature is that of a Debye spectrum with the same mean frequency, and can lie far from the usual one, which rests on the sound waves.", "The dispersion's lines are in the reciprocal axes of the conventional cell, and run from Γ up to the wave that doubles the primitive cell. A point with * is interpolated, which is least sure for the lowest branches, and can make a real mode imaginary. At ζ = 0 the longitudinal modes have their shift for that direction.", "Wavevectors q are in the reciprocal axes of the conventional cell.", "The remaining notes are on the crystal's structure and ground state.", "The gap of a halide in r²SCAN is typically 25 to 35% too narrow, by our tests."], "structure": {"cell": {"a": 4.052, "c": 13.791}, "sites": [["Rb", "4e", 0, 0, 0.3513], ["Mg", "2a", 0, 0, 0], ["F", "4c", 0, 0.5, 0], ["F", "4e", 0, 0, 0.1446]], "relaxed_in": "r²SCAN", "starting_structure": "a calculated one from the Materials Project"}, "values": {"has_imaginary_modes": false, "highest_frequency_cm-1": 510, "optical_frequencies_at_gamma_cm-1": [83, 83, 122, 140, 140, 145, 192, 192, 196, 196, 216, 284, 284, 327, 333, 416, 416, 428], "highest_longitudinal_frequency_at_gamma_cm-1": 510, "frequencies_at_zone_boundary_cm-1": {"q = (0, 0, 1)": [31, 31, 75, 75, 82, 111, 140, 140, 162, 194, 194, 195, 195, 216, 284, 284, 322, 356, 416, 416, 503], "q = (1/2, 0, 1/2)": [84, 86, 88, 90, 97, 122, 147, 150, 162, 200, 207, 220, 225, 259, 279, 284, 299, 414, 414, 417, 433], "q = (1/2, 1/2, 0)": [88, 91, 92, 99, 103, 107, 135, 140, 144, 193, 197, 226, 266, 266, 277, 295, 312, 382, 382, 420, 451]}, "dispersion_cm-1": {"(ζ, 0, 0)": {"ζ = 0": [0, 0, 0, 83, 83, 122, 140, 145, 165, 192, 196, 196, 200, 216, 284, 327, 333, 339, 416, 428, 476], "ζ = 1/4*": [47, 59, 85, 85, 91, 109, 144, 150, 176, 196, 198, 202, 212, 246, 274, 307, 318, 363, 415, 423, 467], "ζ = 1/2*": [84, 86, 86, 93, 97, 122, 147, 149, 163, 200, 207, 220, 224, 259, 283, 287, 292, 414, 416, 424, 425], "ζ = 3/4*": [65, 66, 77, 80, 107, 110, 142, 144, 180, 183, 198, 201, 204, 250, 274, 310, 313, 343, 415, 452, 459], "ζ = 1": [31, 31, 75, 75, 82, 111, 140, 140, 162, 194, 194, 195, 195, 216, 284, 284, 322, 356, 416, 416, 503]}, "(ζ, ζ, 0)": {"ζ = 0": [0, 0, 0, 83, 83, 122, 140, 145, 165, 192, 196, 196, 200, 216, 284, 327, 333, 339, 416, 428, 476], "ζ = 1/8*": [30, 37, 68, 86, 87, 113, 147, 148, 181, 183, 189, 202, 206, 232, 292, 317, 322, 348, 407, 425, 478], "ζ = 1/4*": [65, 66, 89, 96, 99, 109, 146, 161, 161, 181, 200, 212, 237, 250, 297, 306, 312, 358, 385, 420, 475], "ζ = 3/8*": [82, 86, 94, 96, 104, 112, 141, 148, 149, 187, 199, 219, 262, 277, 282, 284, 319, 372, 376, 420, 462], "ζ = 1/2": [88, 91, 92, 99, 103, 107, 135, 140, 144, 193, 197, 226, 266, 266, 277, 295, 312, 382, 382, 420, 451]}, "(0, 0, ζ)": {"ζ = 0": [0, 0, 0, 83, 83, 122, 140, 140, 191, 192, 192, 196, 196, 216, 284, 284, 328, 333, 416, 416, 510], "ζ = 1/4*": [11, 11, 27, 82, 82, 121, 140, 140, 188, 192, 192, 196, 196, 216, 284, 284, 325, 338, 416, 416, 510], "ζ = 1/2*": [21, 21, 52, 79, 79, 118, 141, 141, 178, 193, 193, 195, 195, 216, 284, 284, 323, 346, 416, 416, 507], "ζ = 3/4*": [28, 28, 73, 77, 77, 114, 141, 141, 168, 193, 193, 195, 195, 216, 284, 284, 322, 353, 416, 416, 504], "ζ = 1": [31, 31, 75, 75, 82, 111, 140, 140, 162, 194, 194, 195, 195, 216, 284, 284, 322, 356, 416, 416, 503]}}, "density_of_states": {"bin_width_cm-1": 40, "percent_of_modes": [1, 6, 22, 11, 11, 10, 8, 12, 3, 4, 7, 5, 0]}, "mean_frequency_cm-1": 220, "mean_frequency_by_element_cm-1": {"Rb": 97, "Mg": 339, "F": 252}, "debye_temperature_of_the_mean_frequency_K": 422, "widest_gap_cm-1": 13, "branch_groups": [{"branches": 6, "range_cm-1": [0, 122], "kinetic_energy_percent": {"Rb": 91}}, {"branches": 15, "range_cm-1": [135, 510], "kinetic_energy_percent": {"F": 77, "Mg": 19}}], "zero_point_energy_meV_per_atom": 40.9, "vibrational_free_energy_meV_per_atom": {"50 K": 41, "100 K": 38, "200 K": 22, "298 K": -3, "600 K": -122, "1000 K": -338}, "vibrational_entropy_J_per_K_mol_atoms": {"50 K": 2.7, "100 K": 9.0, "200 K": 20.5, "298 K": 28.9, "600 K": 45.3, "1000 K": 57.8}, "isochoric_heat_capacity_J_per_K_mol_atoms": {"50 K": 5.7, "100 K": 12.8, "200 K": 19.8, "298 K": 22.3, "600 K": 24.2, "1000 K": 24.7}, "isochoric_specific_heat_at_298_K_J_per_g_K": 0.575, "mean_on_site_force_constant_N_per_m": {"Rb": 53, "Mg": 182, "F": 81}, "rms_displacement_along_one_axis_at_298_K_Å": {"Rb": 0.111, "Mg": 0.088, "F": 0.111}, "rms_displacement_along_one_axis_at_0_K_Å": {"Rb": 0.047, "Mg": 0.051, "F": 0.065}, "rms_displacement_by_axis_at_298_K_Å": {"Rb": {"c": 0.11, "perpendicular to c": 0.112}, "Mg": {"c": 0.092, "perpendicular to c": 0.086}, "F": {"c": 0.111, "perpendicular to c": 0.112}}}, "ground_state": {"method": "r²SCAN", "program": "dft", "energy_above_hull_meV_per_atom": 0, "magnetic_order": "none"}, "notes_on_the_results": {"notes": ["The zone's boundary is listed only where a wave doubles the cell. The softest mode there has 61% of its kinetic energy on Rb and 29% on F, and moves the atoms mostly perpendicular to c."]}, "run_times": {"this_property": ["r²SCAN single point, 41 runs: from 4 s (7 atoms, 72 k-points) to 23 s (21 atoms, 24 k-points) on 4 vCPUs (AMD EPYC), summing to 10 min.", "r²SCAN single point, 46 runs (42 atoms, 12 k-points): 10 to 17 s each on 16 vCPUs, summing to 10 min.", "r²SCAN DFPT permittivity and Born charges with their ground state (7 atoms, 72 k-points, further k-points of its own for the field's response): 11 s on 4 vCPUs (AMD EPYC).", "phonopy, phonon spectrum and thermal properties from given force constants (7 atoms): 3 s on 4 vCPUs (Intel Xeon).", "phonopy, phonon density of states from given force constants (7 atoms): 3 s on 4 vCPUs (Intel Xeon).", "phonopy, phonon dispersion from given force constants (7 atoms): 2 s on 4 vCPUs (Intel Xeon).", "Together these used 3.4 vCPU-hours."]}}